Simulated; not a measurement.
{"formula": "K2BaCr2O8", "space_group": "R-3m", "property": "quasiparticle band gap", "method": {"name": "G₀W₀ from r²SCAN with the DFT code's correction for the incomplete basis, without phonons or spin–orbit coupling, but for the values that name the coupling", "program": "The DFT code, with the basis correction from", "known_error": "In our tests on 28 compounds of Ti, V or Cr, G₀W₀ from r²SCAN with the basis correction and the self-energy's diagonal alone missed 9 measured band gaps by 0.3 eV on average (by 6% in the median) and by 0.9 at worst, and was too wide in 7 and too narrow in 2. It lay from 0.27 eV below to 2.61 eV above the 19 measured optical gaps, which excitons can lower, and differed from them by 32% in the median. Spin–orbit coupling was included in 24 of those tests."}, "notes": ["For the gap with spin–orbit coupling, each band edge is moved as the coupling moves it in r²SCAN.", "Excitons absorb light below this gap: by some tens of meV in a covalent semiconductor, by up to several tenths of an eV in an oxide, and by 1 to 4 eV where molecular ions or separate groups, such as NO₂⁻ or VO₄³⁻, hold them.", "Coordinates of k are in the reciprocal axes of the conventional cell."], "values": {"band_gap_eV": 5.3, "gap_type": "indirect", "valence_top_at": "Γ", "conduction_bottom_at": "zone-boundary point k = (0.5, 0, 0.5)", "least_direct_gap_eV": 5.49, "least_direct_gap_at": "zone-boundary point k = (0, 0, 1.5)", "numerical_error_eV": 0.25, "quasiparticle_weight_at_valence_top": 0.75, "quasiparticle_weight_at_conduction_bottom": 0.76, "gap_between_the_same_states_in_r²SCAN_eV": 3.23, "gap_between_the_same_states_with_bare_exchange_eV": 14.6, "band_gap_with_spin_orbit_eV": 5.3, "least_direct_gap_with_spin_orbit_eV": 5.48}, "structure": {"cell": {"a": 5.698, "c": 21.536}, "sites": [["K", "6c", 0, 0, 0.2011], ["Ba", "3a", 0, 0, 0], ["Cr", "6c", 0, 0, 0.4062], ["O", "6c", 0, 0, 0.33], ["O", "18h", 0.157, 0.843, 0.5688]], "relaxed_in": "r²SCAN", "starting_structure": "a calculated one from the Materials Cloud three-dimensional crystals database, as copied in the data set Massive Atomic Diversity"}, "ground_state": {"method": "r²SCAN", "program": "dft", "energy_above_hull_meV_per_atom": 0, "band_gap_eV": 3.23, "magnetic_order": "none"}, "notes_on_the_results": {"notes": ["On 32 k-points, with the screening and the empty bands cut off at 100 eV, G₀W₀'s gap is an unconverged 5.78 eV between the final edge states. Extrapolating the mesh, from 16 and 32 points, changes that by 0.00 eV. The DFT code's own correction for the incomplete basis, taken from two further runs on that finer mesh, one without it and one with it and with the program's own choice of bands and screening cutoff, changes it by −0.48 eV. The numerical error is about ±0.25 eV, mostly from the basis. The basis's share of that error isn't measured for this crystal, but is taken as 40% of the correction, and at least 0.25 eV.", "The compact d levels of Cr converge very slowly with the basis in GW, so where they form a band edge, the gap rests on the DFT code's correction for that basis, and may be off by a few tenths of an eV. Its accuracy isn't established for Cr, where the error may be larger.", "Spin–orbit coupling changes r²SCAN's gap by under 0.02 eV.", "As is usual, this G₀W₀ takes only the self-energy's diagonal, and linearises the quasiparticle equation. The weights Z are from the runs without the basis correction.", "The DFT code gives the quasiparticle levels and their correction for the basis, and our own scripts extrapolate them in k-points and interpolate them onto a denser mesh of k-points."]}, "run_times": {"this_property": ["G₀W₀@r²SCAN quasiparticle energies with their ground state, 2 runs (13 atoms, 510 bands, 100 eV screening cutoff): 14 s (16 k-points) and 37 s (32 k-points) on 4 vCPUs (AMD EPYC).", "r²SCAN single point with band energies (13 atoms, 4×4×4 k-mesh, bands at 2 k-points): 8 s on 4 vCPUs (Intel Xeon).", "G₀W₀@r²SCAN quasiparticle energies without the basis correction, with their ground state (13 atoms, 32 k-points, 510 bands, 100 eV screening cutoff): 79 s on 4 vCPUs (Intel Xeon).", "G₀W₀@r²SCAN quasiparticle energies with the basis correction, with their ground state (13 atoms, 32 k-points, 335 bands, 100 eV screening cutoff): 68 s on 4 vCPUs (Intel Xeon).", "r²SCAN+SOC single point with band energies (13 atoms, 4×4×4 k-mesh, with a search for the band edges over many further k-points): 9 s on 16 vCPUs (AMD EPYC).", "Together these used 16 vCPU-minutes."]}}